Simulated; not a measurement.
{"formula": "KCd(CO3)F", "space_group": "P-6c2", "property": "lattice thermal conductivity", "of": {"temperature_K": 600}, "method": {"name": "the phonons' Boltzmann equation with three-phonon, four-phonon and isotope scattering, and wave-like tunnelling between branches, on forces from r²SCAN", "program": "The DFT code, phono3py 4.13 and FourPhonon 1.3, with our own scripts for the force constants", "known_error": "In our tests near 300 K, some in PBEsol, crystals that were too anharmonic for this method or had imaginary modes came out at 0.3 to 4 times the measured value."}, "notes": ["Wavevectors q are in the reciprocal axes of the conventional cell.", "The remaining notes are on the crystal's structure and ground state.", "The gap in r²SCAN is typically 20 to 30% too narrow, by our tests."], "caution": "Some of these results are doubtful; see the notes after them.", "values": {"conductivity_W_per_m_K": null}, "structure": {"cell": {"a": 5.124, "c": 8.9}, "sites": [["K", "2a", 0, 0, 0], ["Cd", "2d", "1/3", "2/3", 0.25], ["C", "2f", "2/3", "1/3", 0.25], ["O", "6k", 0.3858, 0.1308, 0.25], ["F", "2c", "1/3", "2/3", 0]], "relaxed_in": "r²SCAN", "starting_structure": "a measured one from the Crystallography Open Database"}, "ground_state": {"method": "r²SCAN", "program": "dft", "energy_above_hull_meV_per_atom": 0, "magnetic_order": "none"}, "notes_on_the_results": {"notes": ["The conductivity isn't settled, since at 600 K the calculated widths of its phonons are on average 48.8% of their frequencies, counting none as over 100%, and we trust this perturbation theory only up to 8%. Without four-phonon scattering, whose calculated rates are unsure once they are so high, the mean width would be 21.0%. The fitted force constants give no imaginary phonon.", "The solution itself came to 0.61 W/(m K), as a mean over directions. That and the figures below may be far off, and count as no values. In our tests, crystals that were too anharmonic mostly came out at 0.4 to 0.9 times their measured conductivities, but CuI at 4 times. The force constants were fitted to the forces in 86 randomly displaced supercells, with Born charges found by perturbation theory with r²SCAN.", "By direction, the solution came to 0.70 W/(m K) in the plane of a and b, and 0.41 along c.", "The heat capacity is 2.51 MJ/(m³ K). In displacements as large as classical thermal motion's, the cubic forces are 21% of the harmonic ones. The strongest bonds set that figure, which says little of a loosely held atom. Over all the modes, most of which carry little heat, the phonons' widths are on average 48.8% of their frequencies, and would be 21.0% without four-phonon scattering. Four-phonon collisions make 55% of the scattering of those that carry the heat.", "Half of the heat is carried by phonons below 50 cm⁻¹, and nine tenths below 264, in a spectrum that reaches 1520 and whose widest gap runs from 1085 to 1435. Half is carried by free paths of over 0.49 nm, in modes that hold 1.1% of the heat capacity. Half is carried by phonons that are faster than 2.0 km/s, and half by those that live longer than 0.21 ps. These medians follow whichever modes still carry the heat, so more scattering can raise them.", "By frequency, in steps of 50 cm⁻¹ from zero, the shares of the heat are 50, 11, 13, 3, 11, 5, 0, 0 and 4%, with 3% above 450. By branch, counted from the lowest at each wavevector, the first 6 carry 17, 17, 17, 2, 5 and 1%, and the other 36 together 40%.", "These are the 8 modes with the largest shares of the heat on this mesh of 605 wavevectors, each with its number of equivalent wavevectors, its frequency, speed and lifetime, and their joint share: branch 3 at q = (1/11, 0, 0), ×6, 30 cm⁻¹, 4.0 km/s, 1.00 ps, 5.2%; branch 3 at q = (1/11, 0, 1/5), ×12, 45 cm⁻¹, 4.5 km/s, 0.42 ps, 5.1%; branch 2 at q = (1/11, 0, 1/5), ×12, 29 cm⁻¹, 2.7 km/s, 0.97 ps, 4.3%; branch 3 at q = (0, 0, 1/5), ×2, 39 cm⁻¹, 5.1 km/s, 1.2 ps, 4.3%; branch 1 at q = (1/11, 0, 0), ×6, 14 cm⁻¹, 2.0 km/s, 3.2 ps, 4.1%; branch 2 at q = (1/11, 0, 0), ×6, 15 cm⁻¹, 2.1 km/s, 2.2 ps, 3.3%; branch 1 at q = (1/11, 0, 1/5), ×12, 21 cm⁻¹, 2.0 km/s, 0.90 ps, 2.3%; branch 2 at q = (0, 0, 1/5), ×2, 15 cm⁻¹, 2.0 km/s, 3.9 ps, 2.2%. The modes nearest Γ also stand for the longer waves that the mesh misses, so their shares, and those of the lowest frequencies, depend on the mesh. The four-phonon rates are sampled at random, so the lifetime and share of a mode that is scattered mostly that way can be far off.", "It would be 38% higher without four-phonon scattering, the same with one isotope of each element, and the same by relaxation times, which treat every collision as resisting the flow. Tunnelling between modes gives 83% of it, or 0.50 W/(m K), which is left out of the shares of the heat above. Our own correction for the longest sound waves, which phono3py's mesh samples poorly, gives 2% of the conductivity. In grains of 100 nm, whose walls scatter every phonon, it is 0.60 W/(m K), or 98% as much. Of the heat in those grains, tunnelling aside, half is carried below 54 cm⁻¹ and nine tenths below 267, and the lowest three branches carry 51%. With the bulk crystal's tunnelling, the conductivity within such a grain is 0.70 W/(m K) along a, 0.70 along b and 0.41 along c. Tunnelling isn't calculated again for the mean values without four-phonon scattering, with one isotope of each element and in grains, but is held at 0.50 W/(m K).", "By the fitted force constants, the lowest optical mode at Γ is 62 cm⁻¹, moving the atoms mostly perpendicular to c, with 72% of its kinetic energy on Cd and 23% on O; and the lowest mode of the waves that double the cell, at A, is 38 cm⁻¹, moving the atoms mostly perpendicular to c, with 52% of its kinetic energy on Cd, 21% on O and 13% on K. Under 40 cm⁻¹ the fit can be off by tens of cm⁻¹, and can hide a weak instability.", "At 600 K its phonons are strongly damped. Heat then also shifts their frequencies, which is left out, and can change the value by a third or more. The widths and the four-phonon share may be too high, and the conductivity too low, since the crystal has stiff bonds, with phonons up to 1520 cm⁻¹, and where such bonds swing, as in a molecular ion, this method can overstate four-phonon scattering.", "A separate calculation of its harmonic spectrum, by frozen waves, found no imaginary mode at its own wavevectors.", "The remaining notes are on the crystal's structure and ground state.", "Learned potentials relaxed some other structures of this formula and put them higher, and DFT didn't calculate them, so one may still be lower."]}, "run_times": {"this_property": ["Drawing of randomly displaced supercells: 1 s on 4 vCPUs (AMD EPYC).", "r²SCAN single point, 72 runs: from 8 s (56 atoms, 6 k-points) to 28 s (70 atoms, 2×2×2 k-mesh) on 16 vCPUs (AMD EPYC), summing to 16 min.", "r²SCAN single point, 18 runs: from 15 s (42 atoms, 6 k-points) to 34 s (70 atoms, 3 k-points) on 4 vCPUs (AMD EPYC), summing to 6.4 min.", "r²SCAN DFPT permittivity and Born charges with their ground state (14 atoms, 75 k-points, further k-points of its own for the field's response): 13 s on 16 vCPUs (AMD EPYC).", "phono3py and FourPhonon, phonon Boltzmann transport with three-phonon scattering and randomly sampled four-phonon processes, after a fit of force constants to given forces (14 atoms, 605 three-phonon q-points): 2.1 min on 16 vCPUs (AMD EPYC).", "Together these used 5.2 vCPU-hours."]}}